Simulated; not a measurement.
{"formula": "YPd7Te2", "space_group": "I4/mmm", "property": "relaxed structure and formation energy", "method": {"name": "r²SCAN", "program": "our DFT code", "known_error": "On compounds other than oxides and halides in our tests, it missed measured formation enthalpies by 0.06 eV per atom and volumes by 1.6% on average. Its competing phases and elements may have used any of our builds. Put on one zero, their energies agreed within 0.13 meV per atom in nine of ten, but about one magnetic run in fifty ended in another state."}, "notes": ["A learned potential took the relaxation's first steps, and DFT finished it. No distortion of lower symmetry was looked for, except any that an order of spins or orbitals brings, so the crystal may be unstable against one.", "The values with spin–orbit coupling rest on a further run, with no atom moved. All the others leave it out. In our tests on six compounds, our DFT code and VASP differed by 0.01 eV per atom on average in the coupling's effect on the formation energy.", "The hull is built from a list of measured and predicted phases of these elements, in the same method. Most of those were relaxed by a learned potential and then loosely by DFT, which in a few left the potential's cell as it was.", "In our tests the cohesive energies of 22 transition metals missed by 0.4 eV per atom on average, and a compound carries its elements' errors in proportion.", "The states at the Fermi level are averaged over about 0.1 eV.", "A label such as Pd1 counts that element's sites, in the structure's order.", "The formation energy is relative to hcp Y (ferromagnetic in r²SCAN, unlike the real metal; the moments lower that metal by about 40 meV per Y atom), fcc Pd (ferromagnetic in r²SCAN, unlike the real metal; the moments lower that metal by about 10 meV per Pd atom) and trigonal Te.", "Our list of phases has no other structure of this formula, so none was compared."], "structure": {"cell": {"a": 4.172, "c": 21.628}, "sites": [["Y", "2a", 0, 0, 0], ["Pd", "2b", 0, 0, 0.5], ["Pd", "4d", 0, 0.5, 0.25], ["Pd", "8g", 0, 0.5, 0.0929], ["Te", "4e", 0, 0, 0.3292]], "relaxed_in": "r²SCAN", "before_relaxation": {"source": "a calculated one from the Alexandria database", "space_group": "I4/mmm", "cell": {"a": 4.215, "c": 21.69}, "sites": [["Y", "2a", 0, 0, 0], ["Pd", "2b", 0, 0, 0.5], ["Pd", "4d", 0, 0.5, 0.25], ["Pd", "8g", 0, 0.5, 0.0935], ["Te", "4e", 0, 0, 0.3289]]}}, "values": {"formation_energy_eV_per_atom": -0.517, "energy_above_hull_meV_per_atom": 42, "cohesive_energy_eV_per_atom": 4.25, "band_gap_eV": 0.0, "states_at_fermi_level_per_eV_per_atom": 0.47, "unenhanced_sommerfeld_coefficient_mJ_per_K2_per_mol_of_atoms": 1.12, "density_g_per_cm3": 9.61, "volume_Å3_per_atom": 18.83, "magnetic_order": "none", "formation_energy_with_spin_orbit_eV_per_atom": -0.506, "band_gap_with_spin_orbit_eV": 0.0, "states_at_fermi_level_with_spin_orbit_per_eV_per_atom": 0.48, "dimensions_of_bonding": 3, "is_polar": false, "nearest_neighbours_Å": {"Pd–Te": 2.68, "Pd–Pd": 2.9, "Y–Pd": 2.9}, "neighbours": {"Y": "12 Pd (8 at 2.90 and 4 at 2.95 Å) [cuboctahedron]", "Pd1": "8 Pd at 2.90 Å and 4 Y at 2.95 Å [cuboctahedron]", "Pd2": "4 Te at 2.70 Å and 6 Pd (4 at 2.95 and 2 at 3.40 Å) [PdTe₄ tetrahedron, angles 101 to 114°]", "Pd3": "2 Te at 2.68 Å, 2 Y at 2.90 Å and 7 Pd (2 at 2.90, 4 at 2.95 and 1 at 3.40 Å)", "Te": "8 Pd (4 at 2.68 and 4 at 2.70 Å) [TePd₈ cube]"}, "lowest_mixture_of_other_formulas": [{"formula": "Pd3Te2", "space_group": "R32", "share_of_atoms": 0.429, "formation_energy_eV_per_atom": -0.398, "structure_is_from": "OQMD"}, {"formula": "YPd3", "space_group": "Pm-3m", "share_of_atoms": 0.4, "formation_energy_eV_per_atom": -0.883, "structure_is_from": "the Materials Project"}, {"formula": "Pd5Te", "space_group": "C2/m", "share_of_atoms": 0.171, "formation_energy_eV_per_atom": -0.208, "structure_is_by_analogy": true}], "energy_above_that_mixture_meV_per_atom": 42}, "notes_on_the_results": {"notes": ["Through its 4 Te, Pd2 shares edges with 6 Pd, and corners with 16 Pd (Pd–Te–Pd 101 to 180°). Through its 2 Te, Pd3 shares an edge with 1 Pd, and corners with 12 Pd (Pd–Te–Pd 67 to 180°). That count leaves out Y.", "No lower state came from starting with parallel or opposed spins."]}, "run_times": {"relaxation_and_ground_state": ["The learned potential PET-MAD, first guess at the structure, which DFT may not use (10 atoms): 12 s on 4 vCPUs (AMD EPYC).", "Our DFT code, r²SCAN single point, 8 runs (10 atoms): from 9 s (243 k-points, light settings) to 27 s (243 k-points, spin-polarised, light settings) on 4 vCPUs (AMD EPYC), summing to 2.0 min.", "Our DFT code, r²SCAN single point, 3 runs (20 atoms, 100 k-points, spin-polarised, light settings): 14 to 20 s each on 16 vCPUs (AMD EPYC), summing to 51 s.", "Our DFT code, r²SCAN relaxation (10 atoms, 243 k-points, 8 steps): 12 s on 16 vCPUs (AMD EPYC).", "Our DFT code, r²SCAN single point with band energies (10 atoms, 256 k-points, bands at 106 k-points): 14 s on 16 vCPUs (AMD EPYC).", "Our DFT code, r²SCAN single point with density of states (10 atoms, 147 k-points, 1,176-point k-mesh for the density of states): 24 s on 4 vCPUs (AMD EPYC).", "Our DFT code, r²SCAN+SOC single point with density of states (10 atoms, 147 k-points, 1,176-point k-mesh for the density of states): 30 s on 16 vCPUs (AMD EPYC).", "Together these used 39 vCPU-minutes."]}}